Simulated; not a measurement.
{"formula": "Cs3B6H12Se4Br", "space_group": "P6_3mc", "property": "Bader charges", "method": {"name": "r²SCAN, with Bader's analysis of the density", "program": "our DFT code", "known_error": "In our tests on over 100 crystals, our DFT code's and VASP's mean charges of an element differed by 0.01 e in the median, and by about 0.3 e at most, in perchlorates, where our DFT code's match a calculation with all the electrons."}, "notes": ["A Bader charge is not an oxidation state: in a salt it's usually smaller, and in an alloy it also counts how the atoms share the space.", "Our own script averages the atoms' charges, and gives any maximum of the density on a bond between two like atoms of a non-metal or metalloid to those atoms.", "The remaining notes are on the crystal's structure and ground state.", "The gap in r²SCAN is typically 20 to 30% too narrow, by our tests."], "structure": {"cell": {"a": 10.721, "c": 8.887}, "sites": [["Cs", "6c", 0.1558, 0.8442, 0], ["B", "6c", 0.2308, 0.7692, 0.3657], ["B", "6c", 0.4363, 0.5637, 0.6689], ["H", "6c", 0.4338, 0.5662, 0.8046], ["H", "6c", 0.4963, 0.5037, 0.6174], ["H", "12d", 0.1076, 0.4044, 0.3236], ["Se", "2b", "1/3", "2/3", 0.2765], ["Se", "6c", 0.2258, 0.7742, 0.5969], ["Br", "2a", 0, 0, 0.254]], "relaxed_in": "r²SCAN", "starting_structure": "a calculated one from the Materials Project"}, "values": {"mean_charges_e": {"Cs": 0.86, "B": 1.6, "H": -0.65, "Se": -0.89, "Br": -0.83}, "mean_basin_volumes_Å3": {"Cs": 38.7, "B": 4.3, "H": 11.2, "Se": 29.4, "Br": 45.4}}, "ground_state": {"method": "r²SCAN", "program": "our DFT code", "energy_above_hull_meV_per_atom": 0, "magnetic_order": "none"}, "run_times": {"this_property": ["Our DFT code, r²SCAN single point with Bader charges (52 atoms, 80 k-points): 37 s on 16 vCPUs (AMD EPYC)."]}}